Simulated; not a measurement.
{"formula": "SnSe", "space_group": "Cmcm", "property": "self-trapping of a carrier as a small polaron", "of": {"carrier": "hole"}, "method": {"name": "r²SCAN+rVV10 supercell at one k-point, searched from several distortions in PBEsol, with the carrier's self-interaction avoided by taking its energy from an orbital of the distorted, neutral cell and its forces from a run with a twentieth of it", "program": "VASP 6.6.1, with our DFT code for the permittivities", "known_error": "In 34 cases in oxides and halides, of which only three were free holes, it agreed with measurement on whether a carrier traps itself."}, "notes": ["A starting distortion around a single atom was calculated for Se and Sn.", "The values leave out spin–orbit coupling.", "The remaining notes are on the crystal's structure and ground state.", "A real form can lie above another if it is made at high pressure or temperature. DFT can also misrank two forms, as r²SCAN puts rutile above anatase, and hcp Co above bcc."], "caution": "Some of these results are doubtful; see the notes after them.", "values": {"trapping_energy_eV": 0.0}, "structure": {"cell": {"a": 4.249, "b": 11.787, "c": 4.224}, "sites": [["Sn", "4c", 0, 0.1252, 0.25], ["Se", "4c", 0, 0.3547, 0.25]], "relaxed_in": "r²SCAN+rVV10", "starting_structure": "a calculated one from the Materials Project"}, "ground_state": {"method": "r²SCAN+rVV10", "program": "our DFT code", "energy_above_hull_meV_per_atom": 20, "magnetic_order": "none"}, "notes_on_the_results": {"notes": ["By its imaginary polar vibration the perfect crystal would distort at 0 K, and these numbers are for the undistorted form.", "The supercell has 48 atoms, and its images lie 11.8 Å apart. In that cell, at one mean-value k-point, away from Γ, VASP relaxed four starting distortions with PBEsol, in which none bound the hole, and then the likeliest of them with r²SCAN+rVV10. In r²SCAN+rVV10, at that k-point, the undistorted cell's highest filled orbital is 72% on Se and 28% on Sn, counting only what lies within spheres about the atoms.", "No self-trapped hole was found. From the likeliest starting structure it spread too far to count as localised in both functionals, even when the forces that it exerts on the atoms were artificially increased. So the trapping energy is given as 0. A large polaron, wider than the cell, isn't ruled out.", "The remaining notes are on the crystal's structure and ground state.", "The crystal lies 20 meV per atom above another structure of this formula, one from the Materials Project in space group Pnma.", "In r²SCAN+rVV10, a gap as narrow as this crystal's is often half the real one, or less."]}, "run_times": {"this_property": ["Our DFT code, r²SCAN single point, 2 runs (4 atoms): 4 s (120 k-points) and 7 s (420 k-points) on 4 vCPUs (AMD EPYC).", "Our DFT code, r²SCAN single point with band energies, 3 runs (4 atoms, 216 k-points): from 6 s (bands at 24 k-points) to 12 s (bands at 203 k-points) on 4 vCPUs (AMD EPYC), summing to 25 s.", "Our DFT code, r²SCAN DFPT Γ-point phonons, permittivity and Born charges with their ground state (4 atoms, 420 k-points, 990-point k-mesh for the density and further k-points of its own for the field's response): 77 s on 16 vCPUs (AMD EPYC)."]}}